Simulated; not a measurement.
{"formula": "KCuF3", "space_group": "I4/mcm", "property": "the optical frequencies, with the atoms that move in each", "method": {"name": "lattice dynamics at Γ, starting from the crystal as relaxed in revPBE", "program": "our DFT code", "run_in": "revPBE", "as_run": ["Our DFT code calculated the vibrations at Γ by perturbation theory in revPBE, for the relaxed crystal, in its magnetic order."], "in_general": "The harmonic frequencies at the zone centre of the primitive cell are calculated in the ground state's own method and magnetic order, for a metal or an insulator. They leave out the longitudinal shift, anharmonicity and the rest of the zone, so they can't show that a crystal is stable. Against 15 or more crystals' measurements, r²SCAN's and HSE06's highest frequency was typically 2 or 3% off, more if soft. Our DFT code gives the force constants, or VASP the forces on displaced atoms, from which our own scripts take them. The scripts impose the crystal's symmetry and the acoustic sum rule, and find the modes."}, "notes": ["Our DFT code calculated the vibrations at Γ by perturbation theory in revPBE, for the relaxed crystal, in its magnetic order."], "structure": {"cell": {"a": 6.234, "c": 7.98}, "sites": [["K", "4a", 0, 0, 0.25], ["Cu", "4d", 0, 0.5, 0], ["F", "4b", 0, 0.5, 0.25], ["F", "8h", 0.2155, 0.7155, 0]], "relaxed_in": "revPBE", "starting_structure": "a measured one from the Crystallography Open Database"}, "values": {"lowest_optical_vibration_at_Γ_in_cm⁻¹": 25, "highest_vibration_at_Γ_without_the_longitudinal_shift_in_cm⁻¹": 464}, "notes_on_the_results": {"notes": ["Optical vibrations at Γ in cm⁻¹, each with the element that has the largest share of its kinetic energy: 25 (×2, 98% F), 42 (100% F), 88 (×2, 74% K), 90 (75% K), 92 (×2, 97% K), 108 (×2, 54% Cu), 110 (95% K), 163 (86% F), 163 (×2, 68% F), 174 (95% F), 221 (×2, 70% F), 222 (66% F), 231 (×2, 99% F), 268 (86% Cu), 278 (100% F), 337 (100% F), 415 (86% F), 423 (100% F), 464 (×2, 64% F). In a polar crystal these are the transverse frequencies.", "Each element's frequency in cm⁻¹, if one of its atoms moved in every primitive cell, all in step, with the other atoms held, as a root mean square over sites and directions: K 90, Cu 232 and F 249. The root mean square of all the frequencies at Γ, with the three acoustic ones as zero, is 223 cm⁻¹."]}, "run_times": {"this_calculation": ["Our DFT code, revPBE DFPT Γ-point phonons with their ground state (20 atoms, 150 k-points, spin-polarised): 9.7 min on 16 vCPUs (Intel Xeon).", "Our DFT code, revPBE DFPT Γ-point phonons with their ground state (20 atoms, 490 k-points, spin-polarised): 29 min on 32 vCPUs (Intel Xeon).", "Together these used 18 vCPU-hours."]}}